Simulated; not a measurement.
{"formula": "NbN", "space_group": "P6_3/mmc", "property": "electron–phonon coupling and superconductivity", "method": {"name": "Harmonic phonons and their coupling to the electrons by linear response in r²SCAN, without spin–orbit coupling, and then the isotropic Eliashberg equations, with an assumed μ* of 0.13, the conventional value (arXiv:cond-mat/9604124), which we take at the phonons' root mean square energy", "program": "dft", "known_error": "In our tests on 39 superconductors it gave 0.3 to 5.5 times the measured transition temperature, and typically 1.3 times, on 20 its λ was typically 1.5 times the value inferred from experiment, and a few metals that hardly superconduct, or don't, got transitions of up to 12 K."}, "notes": ["The mesh of phonons stands for a supercell 12 Å wide. The electrons' smearing of 0.4 eV, with which the phonons were calculated, can hide a weak charge-density wave. For the sums over the Fermi surface, the phonons and their coupling were interpolated onto a much denser mesh.", "With an eighth of the points on the mesh for the Fermi surface, λ comes out within 1%. The full mesh's density of states is within 3% of the converged one. The phonons' own mesh wasn't refined. At q = (0, 0, 0.5) and q = (0.5, 0, 0.5) in the reciprocal axes of the cell that is given, where a distortion would double the primitive cell, the phonons are merely interpolated, so an instability there could be missed.", "A transition temperature of zero means that none was found down to 0.1 K.", "The remaining notes are on the crystal's structure and ground state.", "A real form can lie above another if it is made at high pressure or temperature. DFT can also misrank two forms, as r²SCAN puts rutile above anatase, and hcp Co above bcc."], "values": {"electron_phonon_coupling_lambda": 0.18, "lambda_by_the_element_that_moves": {"Nb": 0.13, "N": 0.05}, "three_lowest_branches_share_of_lambda_percent": 35, "most_strongly_coupled_share_of_the_zone_that_gives_half_of_lambda_percent": 22, "superconducting_temperature_K": 0.0, "superconducting_temperature_at_other_mu_star_K": {"0.10": 0, "0.16": 0}, "superconducting_temperature_anisotropic_K": 0.0, "sommerfeld_coefficient_with_phonon_enhancement_mJ_per_K2_per_mol_of_formula_units": 0.96, "states_of_both_spins_at_fermi_level_per_eV_per_atom": 0.17, "plasma_energy_eV": 3.1, "root_mean_square_fermi_speed_1e6_m_per_s": 0.48, "coupling_weighted_logarithmic_mean_phonon_energy_meV": 32, "coupling_weighted_root_mean_square_phonon_energy_meV": 42, "lambda_times_mean_square_phonon_energy_meV2": 310, "phonon_energy_below_which_half_of_lambda_lies_meV": 30, "highest_phonon_energy_meV": 82}, "measured": ["Measured on NbN (phase not stated): Sommerfeld coefficient 1.3 mJ/(K²·mol of atoms) (low-temperature specific heat).", "Measured on NbN (phase not stated): electron–phonon coupling constant 0.95 (femtosecond pump-probe reflectivity).", "Measured on NbN (Fm-3m): electron–phonon coupling constant 0.906 (by McMillan's formula).", "Measured on NbN (Fm-3m): plasma energy 7.17 eV (film, 295 K, Drude-Lorentz fit to published optical spectra).", "Measured on NbN (phase not stated): superconducting temperature 16 K (approximate).", "Measured on NbN (B1, Fm-3m): superconducting temperature 15.7 K."], "structure": {"cell": {"a": 2.97, "c": 5.58}, "sites": [["Nb", "2c", "1/3", "2/3", 0.25], ["N", "2a", 0, 0, 0]], "relaxed_in": "r²SCAN", "starting_structure": "a measured one from the Crystallography Open Database"}, "ground_state": {"method": "r²SCAN", "program": "dft", "energy_above_hull_meV_per_atom": 27, "magnetic_order": "none"}, "notes_on_the_results": {"notes": ["The remaining notes are on the crystal's structure and ground state.", "The crystal lies 27 meV per atom above another structure of this formula, one built by analogy with a form of TaN, in space group P-62m."]}, "run_times": {"this_property": ["r²SCAN single point (4 atoms, 256 k-points): 4 s on 4 vCPUs (AMD EPYC).", "r²SCAN relaxation (4 atoms, 1,029 k-points, 4 steps): 7 s on 4 vCPUs (AMD EPYC).", "r²SCAN relaxation (4 atoms, 5,808 k-points, 4 steps): 7 s on 16 vCPUs (AMD EPYC).", "r²SCAN DFPT electron–phonon coupling with its ground state, Boltzmann resistivity and Eliashberg equations (4 atoms, 1,296 k-points, 48-point q-mesh, 24,576-point fine k- and q-mesh): 20 min on 16 vCPUs (AMD EPYC).", "Together these used 5.4 vCPU-hours."]}}